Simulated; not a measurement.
{"material": "LiAg", "space_group": "I4_1/amd (141)", "method": "Plane-wave PAW DFT in our DFT code, on a perfect, fully ordered crystal, which may really be disordered, or stable only at another pressure or temperature. The main method, r²SCAN, relaxed it at 0 K within its space group, and searched its primitive cell for a lower electronic or magnetic state. Its Fermi surface is in r²SCAN, PBEsol, LAK (the meta-GGA of Lebeda, Aschebrock and Kümmel), HSE06 and r²SCAN with spin–orbit coupling, all from that structure and any moments, with no further search. Spin–orbit coupling is left out unless it's named. The interpolated bands were cut into sheets at a row of energies, for a thermal mean at 295 K, and Chambers's formula was summed over the electrons' semiclassical orbits on them, without magnetic breakdown. Except in any section on phonons, the scattering isn't calculated. Every state is assumed to have either the same mean free path λ or the same relaxation time, whose size then cancels from the weak-field Hall coefficient.", "definitions": "The Hall tensor R is that of E = (R B) × J, and is negative for electrons. Its mean is a third of its trace. The Hall density is 1/|eR|, from that mean, and counts the carriers only for a single round pocket. ρλ is the resistivity times an equal path, and its mean is that of the mean conductivity. The Hall mobility is the size of the mean R over the mean resistivity, so in an anisotropic metal it mixes directions. It's left out where the anisotropy is extreme, or puts it above the mobility for every choice of axes. The ballistic conductance is per area of the named plane. x lies along a, y in the plane of a and b, and z at right angles to both.", "tests": "Our tests, as shares of a Hall tensor's largest component (or of 0.5e-10 m³/C, if that is more), for assumed scattering: in the main method, finer meshes and sheets moved about 4,000 metals' tensors at 0 K by a median 0.3%, about one in 100 by over 10%, and the worst by 56%. Our own sum over the triangles stands in for the orbits where the usual sheets failed, where ρλ differs over tenfold between directions, or where the tensors at 0 and 295 K lie very far apart. In PBEsol, VASP with BoltzTraP2 repeated 131 cells of up to 8 atoms within a median 2.5% for equal paths and 5% for equal times, though a tenth were over about 20% off, and the worst 73%. The finer settings moved the mean transverse magnetoresistance at 100 T nm by a median 0.3% of itself and up to 20%, where it's over 0.001%. HSE06's k-mesh is twice as coarse as the others', and neither it nor the phonons' meshes were tested.", "lab_check": "Our Hall coefficients missed their lab check, which was fixed beforehand for equal paths. In 15 nonmagnetic compounds at room temperature, two of them silicides and none an aluminide, the main method's differed from the measured ones by a median 59%, with one sign wrong, and 5 of 14 elements' signs were wrong too. For equal times the compounds' differed by 57%, with no sign wrong. With the phonons' own scattering they differed by 39%, with no sign wrong, in the 14 that gave a value. Most of the measurements are of films or were read off figures, and three doubtful ones were left out. Other studies of three of our worst misses, which we looked for only afterwards, differ from those used by up to tenfold and lie nearer to ours, so these figures may overstate our errors up to twofold.", "doubts": ["Some of these results are doubtful; see the notes after them."], "with_the_phonons'_scattering": {"method": "The linearised Boltzmann equation was solved at 295 K, at each functional's own 0 K lattice and without spin–orbit coupling, with harmonic phonons and their couplings from density-functional perturbation theory. It leaves out thermal expansion, anharmonicity, defects and all other scattering. The mean free path is ρλ over the resistivity, averaged over three axes.", "no_result": {"r²SCAN": "Its harmonic phonons have imaginary modes, of up to 4.3i meV, beside which the scattering has no converged value.", "PBEsol": "Its harmonic phonons have imaginary modes, of up to 4.7i meV, beside which the scattering has no converged value.", "RPBE": "Its harmonic phonons have imaginary modes, of up to 5i meV, beside which the scattering has no converged value."}}, "Hall_coefficient_at_295_K_for_assumed_scattering_1e-10_m3_C": {"r²SCAN": {"equal_mean_free_paths": {"field along a": -1.23, "field along c": -1.23, "mean": -1.23}, "equal_relaxation_times": {"field along a": 0.157, "field along c": 0.176, "mean": 0.163}}, "PBEsol": {"equal_mean_free_paths": {"field along a": -1.23, "field along c": -1.25, "mean": -1.24}, "equal_relaxation_times": {"field along a": 0.19, "field along c": 0.211, "mean": 0.197}}, "LAK": {"equal_mean_free_paths": {"field along a": -1.16, "field along c": -1.15, "mean": -1.15}, "equal_relaxation_times": {"field along a": 0.03, "field along c": 0.037, "mean": 0.032}}, "HSE06": {"equal_mean_free_paths": {"field along a": -1.19, "field along c": -1.16, "mean": -1.18}, "equal_relaxation_times": {"field along a": 0.016, "field along c": 0.021, "mean": 0.017}}, "r²SCAN with spin–orbit coupling": {"equal_mean_free_paths": {"field along a": -1.2, "field along c": -1.18, "mean": -1.2}, "equal_relaxation_times": {"field along a": 0.186, "field along c": 0.207, "mean": 0.193}}}, "its_mean_for_equal_paths": {"sign": "All 5 methods with a value have it negative, though they share that assumption.", "range_across_methods_1e-10_m3_C": 0.09, "as_percent_of_their_mean_size": 7.5, "equal_times_give_the_opposite_sign_in": ["r²SCAN", "PBEsol", "r²SCAN with spin–orbit coupling"]}, "from_that_mean": {"LAK": {"sign": "as of electrons", "Hall_density_1e22_per_cm3": 5.41, "Hall_density_per_atom": 0.89, "Hall_mobility_for_each_nm_of_path_cm2_V_s": 1.1}, "HSE06": {"sign": "as of electrons", "Hall_density_1e22_per_cm3": 5.3, "Hall_density_per_atom": 0.873, "Hall_mobility_for_each_nm_of_path_cm2_V_s": 1.11}}, "by_band_in_r²SCAN_for_equal_paths": {"about": "The bands near the Fermi level, upwards in energy, but for those with next to no part. Two that a screw axis sticks together on a face of the zone count as one.", "bands": [{"percent_of_the_conductivity": 36.7, "part_of_the_mean_Hall_coefficient_1e-10_m3_C": 0.967}, {"percent_of_the_conductivity": 52.3, "part_of_the_mean_Hall_coefficient_1e-10_m3_C": -0.846}, {"percent_of_the_conductivity": 11.0, "part_of_the_mean_Hall_coefficient_1e-10_m3_C": -1.35}]}, "magnetoresistance": {"about": "The rise of the resistivity in a field, in % and to no finer than 0.001, for equal paths. It depends only on the field times the path. A mean is over fields and currents along x, y and z. These values have no lab check.", "transverse_mean": {"r²SCAN": {"100 T nm": 0.89, "1000 T nm": 25.0}, "PBEsol": {"100 T nm": 0.9, "1000 T nm": 25.0}, "LAK": {"100 T nm": 0.93, "1000 T nm": 26.0}, "HSE06": {"100 T nm": 0.9, "1000 T nm": 26.0}, "r²SCAN with spin–orbit coupling": {"100 T nm": 0.85, "1000 T nm": 25.0}}, "longitudinal_mean": {"r²SCAN": {"100 T nm": 0.48, "1000 T nm": 17.0}, "PBEsol": {"100 T nm": 0.48, "1000 T nm": 16.0}, "LAK": {"100 T nm": 0.51, "1000 T nm": 17.0}, "HSE06": {"100 T nm": 0.5, "1000 T nm": 17.0}, "r²SCAN with spin–orbit coupling": {"100 T nm": 0.46, "1000 T nm": 16.0}}, "in_r²SCAN_at_100_T_nm": {"field along x": {"current along x": 0.6, "current along y": 0.69, "current along z": 1.2}, "field along y": {"current along x": 0.69, "current along y": 0.6, "current along z": 1.2}, "field along z": {"current along x": 0.81, "current along y": 0.81, "current along z": 0.23}}}, "Fermi_surface": {"r²SCAN": {"rho_lambda_1e-16_ohm_m2": {"along a": 10.7, "along c": 11.0, "mean": 10.8}, "mean_speed_1e5_m_s": 10.2, "ballistic_conductance_1e15_S_m2": {"(001)": 0.715, "(100)": 0.671, "(110)": 0.718, "(101)": 0.702, "(111)": 0.689}}, "PBEsol": {"rho_lambda_1e-16_ohm_m2": {"along a": 10.7, "along c": 11.0, "mean": 10.8}, "mean_speed_1e5_m_s": 9.6, "ballistic_conductance_1e15_S_m2": {"(001)": 0.714, "(100)": 0.673, "(110)": 0.72, "(101)": 0.703, "(111)": 0.69}}, "LAK": {"rho_lambda_1e-16_ohm_m2": {"along a": 10.4, "along c": 10.6, "mean": 10.5}, "mean_speed_1e5_m_s": 10.5, "ballistic_conductance_1e15_S_m2": {"(001)": 0.74, "(100)": 0.693, "(110)": 0.739, "(101)": 0.725, "(111)": 0.709}}, "HSE06": {"rho_lambda_1e-16_ohm_m2": {"along a": 10.5, "along c": 10.7, "mean": 10.6}, "mean_speed_1e5_m_s": 11.3, "ballistic_conductance_1e15_S_m2": {"(001)": 0.734, "(100)": 0.686, "(110)": 0.731, "(101)": 0.718, "(111)": 0.702}}, "r²SCAN with spin–orbit coupling": {"rho_lambda_1e-16_ohm_m2": {"along a": 10.8, "along c": 11.1, "mean": 10.9}, "mean_speed_1e5_m_s": 10.2, "ballistic_conductance_1e15_S_m2": {"(001)": 0.711, "(100)": 0.668, "(110)": 0.715, "(101)": 0.698, "(111)": 0.685}}}, "at_0_K": {"Hall_coefficient_1e-10_m3_C": {"r²SCAN": {"equal_mean_free_paths": {"field along a": -1.22, "field along c": -1.24, "mean": -1.23}, "equal_relaxation_times": {"field along a": 0.155, "field along c": 0.174, "mean": 0.161}}}, "largest_change_of_a_component_with_finer_meshes_and_sheets_in_r²SCAN": {"equal_mean_free_paths": {"1e-10_m3_C": 0.002, "percent_of_the_largest_component": 0.2}, "equal_relaxation_times": {"1e-10_m3_C": 0.001, "percent_of_the_largest_component": 0.5}}}, "copper_calculated_likewise": {"Hall_coefficient_at_295_K_1e-10_m3_C": {"with_the_phonons'_scattering": {"r²SCAN": -0.399, "PBEsol": -0.389, "RPBE": -0.477}, "equal_mean_free_paths": {"r²SCAN": -0.357, "PBEsol": -0.358, "LAK": -0.35, "HSE06": -0.375}, "equal_relaxation_times": {"r²SCAN": -0.452, "PBEsol": -0.453, "LAK": -0.444, "HSE06": -0.472}}, "transverse_magnetoresistance_at_100_T_nm_percent": {"r²SCAN": 0.027, "PBEsol": 0.027, "LAK": 0.027, "HSE06": 0.028}}, "structure_in_r²SCAN": {"conventional_cell": {"lengths_A": [4.6273, 4.6273, 6.149], "angles_deg": [90.0, 90.0, 90.0]}, "primitive_vectors_A": [[-2.3137, 2.3137, 3.0745], [2.3137, -2.3137, 3.0745], [2.3137, 2.3137, -3.0745]], "fractional_sites": [["Li", 0.75, 0.25, 0.5], ["Li", 0.0, 0.0, 0.0], ["Ag", 0.5, 0.5, 0.0], ["Ag", 0.25, 0.75, 0.5]]}, "notes_on_the_results": {"doubts": ["Its lattice has imaginary harmonic phonons at 295 K in r²SCAN, PBEsol and RPBE, of up to 5i meV. Whether the real crystal keeps this structure wasn't calculated. In RPBE the program warned that its phonons hadn't converged with their meshes.", "The mean Hall coefficient's sign depends on the scattering: r²SCAN's for equal paths is the opposite of that for equal times, and so may be wrong."]}, "run_times": ["r²SCAN relaxation of the crystal, with a search for lower electronic states, in our DFT code (4 atoms): 130 s on 32 vCPUs (AMD EPYC).", "r²SCAN Fermi sheets at 295 K, with their orbits in a magnetic field, in our DFT code (4 atoms): 228 s on 16 vCPUs (AMD EPYC).", "r²SCAN Fermi sheets at 0 K, with their orbits in a magnetic field, in our DFT code, 2 runs (4 atoms): 35 to 47 s each on 16 vCPUs (AMD EPYC, AMD EPYC 9755).", "PBEsol Fermi sheets at 295 K, with their orbits in a magnetic field, in our DFT code (4 atoms): 270 s on 16 vCPUs (Intel Xeon).", "LAK Fermi sheets at 295 K, with their orbits in a magnetic field, in our DFT code (4 atoms): 102 s on 16 vCPUs (AMD EPYC).", "HSE06 Fermi sheets at 295 K, with their orbits in a magnetic field, in our DFT code (4 atoms): 143 s on 16 vCPUs (AMD EPYC).", "r²SCAN with spin–orbit coupling Fermi sheets at 295 K, with their orbits in a magnetic field, in our DFT code (4 atoms): 220 s on 16 vCPUs (AMD EPYC 9755).", "r²SCAN phonons and their Hall coefficient, in our DFT code (4 atoms): 1,309 s on 32 vCPUs (AMD EPYC).", "PBEsol relaxation of the crystal, with a search for lower electronic states, in our DFT code (4 atoms): 124 s on 32 vCPUs (Intel Xeon).", "PBEsol phonons and their Hall coefficient, in our DFT code (4 atoms): 1,001 s on 32 vCPUs (AMD EPYC 9755).", "RPBE relaxation of the crystal, with a search for lower electronic states, in our DFT code (4 atoms): 74 s on 32 vCPUs (AMD EPYC).", "RPBE phonons and their Hall coefficient, in our DFT code (4 atoms): 651 s on 32 vCPUs (AMD EPYC)."]}